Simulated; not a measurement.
{"formula": "CoMn2SiO4", "space_group": "Cm", "property": "electric field gradients and quadrupole couplings", "method": {"name": "r²SCAN+U (U = 2.3 eV on Co and 1.7 eV on Mn)", "program": "dft", "known_error": "In our tests on 74 crystals, none a known magnet or with a U, 83 quadrupole couplings lay typically 10% from the measured ones, but small ones can be far off, and in four salts with nearly degenerate d orbitals Fe's Mössbauer splittings were mostly 1.6 to 3 times too large."}, "notes": ["The gradients are for atoms at rest. Vzz is the tensor's principal value of largest size. A coupling is the size of eQVzz/h, for the isotope's tabulated quadrupole moment Q (Stone, IAEA, INDC(NDS)-0833, 2021). A site's number counts its element's sites in the structure's order.", "The gradients are those of the magnetic state, whose order, uneven filling of the orbitals or slight distortion can give a site a gradient or an asymmetry that the structure's symmetry forbids. Where it makes a site's atoms differ, the largest is given. An NQR line leaves out the hyperfine field of that order, which would split it.", "The remaining notes are on the crystal's structure and ground state.", "In our tests on oxides, the gap in r²SCAN with a U missed measured ones by 0.5 eV on average, and was about as often too wide as too narrow.", "r²SCAN+U can choose the wrong magnetic order, or give one to a crystal that really has none."], "caution": "Some of these results are doubtful; see the notes after them.", "values": {"sites": {"Co": {"Vzz_1e21_V_per_m2": 7.61, "asymmetry": 0.08, "Vzz_axis": "at 80° to its shortest bond (to O)", "isotope": "59Co", "quadrupole_coupling_size_MHz": 77.3, "highest_NQR_line_MHz": 16.6}, "Mn": {"Vzz_1e21_V_per_m2": -3.47, "asymmetry": 0.43, "isotope": "55Mn", "quadrupole_coupling_size_MHz": 27.7, "highest_NQR_line_MHz": 8.03}, "Si": {"Vzz_1e21_V_per_m2": -1.43, "asymmetry": 0.67}, "O1": {"Vzz_1e21_V_per_m2": -4.11, "asymmetry": 0.85, "isotope": "17O", "quadrupole_coupling_size_MHz": 2.54, "highest_NQR_line_MHz": 0.689}, "O2": {"Vzz_1e21_V_per_m2": 4.26, "asymmetry": 0.13, "isotope": "17O", "quadrupole_coupling_size_MHz": 2.64, "highest_NQR_line_MHz": 0.788}, "O3": {"Vzz_1e21_V_per_m2": 4.01, "asymmetry": 0.64, "isotope": "17O", "quadrupole_coupling_size_MHz": 2.49, "highest_NQR_line_MHz": 0.698}}}, "structure": {"cell": {"a": 7.141, "b": 6.861, "c": 5.102, "beta": 128.57}, "sites": [["Co", "2a", 0, 0, 0], ["Mn", "4b", 0.0754, 0.2159, 0.6561], ["Si", "2a", 0.5806, 0, 0.1504], ["O", "2a", 0.5943, 0, 0.4814], ["O", "2a", 0.8579, 0, 0.2771], ["O", "4b", 0.4464, 0.1927, 0.9133]], "relaxed_in": "r²SCAN+U (U = 2.3 eV on Co and 1.7 eV on Mn)", "starting_structure": "a calculated one from the Alexandria database"}, "ground_state": {"method": "r²SCAN+U", "program": "dft", "energy_above_hull_meV_per_atom": 372, "magnetic_order": "antiferromagnetic"}, "notes_on_the_results": {"notes": ["By Löwdin's projections, Co's d orbitals hold 7.88 electrons, and dxy + dx²−y² − (dxz + dyz)/2 − dz² is +0.04, with z along the axis of Vzz. These counts move charge from anions to cations, so they compare only between sites with like neighbours, and to about 0.03 electron. A positive imbalance makes Vzz more positive, but uneven p orbitals, which aren't counted, often outweigh it.", "Where the asymmetry is near 1, Vzz's sign and axis say little.", "The remaining notes are on the crystal's structure and ground state.", "The crystal's relaxation began in space group Fmm2 with 8 atoms in the primitive cell, and didn't keep that symmetry.", "The lowest calculated mixture of competing phases rests on the fitted energy of Co, with which that metal's compounds are usually off by 0.1 eV for each of its atoms, and seldom by over 0.3. Alloys and other metal-rich compounds of Co are left out in r²SCAN+U, and one of them might lower the mixture.", "The pattern of the opposed spins is in doubt, since the order that was lowest in rougher runs seems to lack a change of structure by which the ground state gained.", "Against the structure on which the magnetic orders were first compared, the lowest one's relaxation strains the crystal by up to 5.1% and shifts atoms by up to 0.46 Å."]}, "run_times": {"this_property": ["r²SCAN+U single point with electric field gradients (16 atoms, 192 k-points, spin-polarised): 45 s on 16 vCPUs (AMD EPYC).", "r²SCAN+U single point (16 atoms, 192 k-points, spin-polarised): 51 s on 16 vCPUs (AMD EPYC).", "Together these used 26 vCPU-minutes."]}}